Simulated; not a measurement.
{"formula": "Bi2SeCl2", "space_group": "C2/m", "property": "electric field gradients and quadrupole couplings", "method": {"name": "r²SCAN+rVV10", "program": "dft", "known_error": "In our tests on 74 crystals, 83 quadrupole couplings of various elements lay typically 10% from the measured ones, and within 25% four times in five, though small ones can be far off."}, "notes": ["The gradients are for atoms at rest. Vzz is the tensor's principal value of largest size. A coupling is the size of eQVzz/h, for the isotope's tabulated quadrupole moment Q (Stone, IAEA, INDC(NDS)-0833, 2021, and for Bi arXiv:2503.19488). A site's number counts its element's sites in the structure's order. The gradients are calculated with harder PAW data than usual, which can change the gradients at elements other than Bi by about a tenth.", "Spin–orbit coupling is left out, which can move the gradients at and beside Bi. In our tests it moved some heavy elements' by next to nothing, and Bi's in Bi₂Se₃ by over half.", "The remaining notes are on the crystal's structure and ground state.", "Without spin–orbit coupling, the gap in r²SCAN+rVV10 of a compound of Pb, Bi or Po can be far wider than the real one, as it is in PbTe and Bi₂Te₃.", "With spin–orbit coupling a gap in r²SCAN+rVV10 is usually too narrow, so it needn't be nearer the real one than the gap without."], "caution": "Some of these results are doubtful; see the notes after them.", "structure": {"cell": {"a": 17.085, "b": 4.255, "c": 8.63, "beta": 104.65}, "sites": [["Bi", "4i", 0.1264, 0, 0.4564], ["Bi", "4i", 0.3165, 0, 0.0555], ["Se", "4i", 0.2822, 0, 0.3553], ["Cl", "4i", 0.0499, 0, 0.6982], ["Cl", "4i", 0.3958, 0, 0.7817]], "relaxed_in": "r²SCAN+rVV10", "starting_structure": "a calculated one from the Alexandria database"}, "values": {"sites": {"Bi1": {"Vzz_1e21_V_per_m2": 14.0, "asymmetry": 0.15, "Vzz_axis": "towards a neighbouring Cl", "isotope": "209Bi", "quadrupole_coupling_size_MHz": 143, "highest_NQR_line_MHz": 23.8}, "Bi2": {"Vzz_1e21_V_per_m2": 109, "asymmetry": 0.06, "Vzz_axis": "towards a neighbouring Se", "isotope": "209Bi", "quadrupole_coupling_size_MHz": 1115, "highest_NQR_line_MHz": 186}, "Se": {"Vzz_1e21_V_per_m2": 7.33, "asymmetry": 0.54}, "Cl1": {"Vzz_1e21_V_per_m2": 7.38, "asymmetry": 0.93, "isotope": "35Cl", "quadrupole_coupling_size_MHz": 14.6, "highest_NQR_line_MHz": 8.28}, "Cl2": {"Vzz_1e21_V_per_m2": -7.96, "asymmetry": 0.41, "isotope": "35Cl", "quadrupole_coupling_size_MHz": 15.7, "highest_NQR_line_MHz": 8.07}}}, "ground_state": {"method": "r²SCAN+rVV10", "program": "dft", "energy_above_hull_meV_per_atom": 47, "magnetic_order": "none"}, "notes_on_the_results": {"notes": ["By Löwdin's projections, Bi1's p orbital along the axis of Vzz holds 0.65 electrons, and the two across it 0.70 each on average; Bi2's p orbital along the axis of Vzz holds 0.62 electrons, and the two across it 1.04 each on average. These counts move charge from anions to cations, so they compare only between sites with like neighbours, and to about 0.03 electron. In our tests such counts followed large changes of a gradient, but not always those of about 10%.", "Where the asymmetry is near 1, Vzz's sign and axis say little.", "The remaining notes are on the crystal's structure and ground state.", "Spin–orbit coupling takes the ground state's density of states at the Fermi level from 0.00 to 0.02 per eV per atom."]}, "run_times": {"this_property": ["r²SCAN+rVV10 single point with electric field gradients (10 atoms, 135 k-points, 800 eV cutoff): 25 s on 16 vCPUs (Intel Xeon).", "r²SCAN+rVV10 single point (10 atoms, 135 k-points): 9 s on 16 vCPUs (Intel Xeon).", "Together these used 9.1 vCPU-minutes."]}}